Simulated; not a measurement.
{"formula": "HfRhIrIn", "space_group": "I-4m2", "property": "relaxed structure and formation energy", "method": {"name": "r²SCAN", "program": "dft", "known_error": "On alloys and other crystals with few anions or none in our tests, it missed measured formation enthalpies by 0.05 eV per atom and volumes by 1.5% on average. Its competing phases and elements may have used any of our builds. Put on one zero, their energies agreed within 0.13 meV per atom in nine of ten, but about one magnetic run in fifty ended in another state."}, "notes": ["A learned potential took the relaxation's first steps, and DFT finished it. No distortion of lower symmetry was looked for, except any that an order of spins or orbitals brings, so the crystal may be unstable against one.", "The values with spin–orbit coupling rest on a further run, with no atom moved. All the others leave it out.", "The hull is built from a list of measured and predicted phases of these elements, in the same method. Most of those were relaxed by a learned potential and then loosely by DFT, which in a few left the potential's cell as it was.", "In our tests the cohesive energies of 22 transition metals missed by 0.4 eV per atom on average, and a compound carries its elements' errors in proportion.", "The states at the Fermi level are averaged over about 0.1 eV.", "The formation energy is relative to hcp Hf, fcc Rh, fcc Ir and tetragonal In.", "Our list of phases has no other structure of this formula, so none was compared."], "values": {"formation_energy_eV_per_atom": -0.827, "energy_above_hull_meV_per_atom": 0, "cohesive_energy_eV_per_atom": 6.16, "band_gap_eV": 0.0, "states_at_fermi_level_per_eV_per_atom": 0.23, "unenhanced_sommerfeld_coefficient_mJ_per_K2_per_mol_of_atoms": 0.54, "density_g_per_cm3": 14.58, "volume_Å3_per_atom": 16.75, "magnetic_order": "none", "formation_energy_with_spin_orbit_eV_per_atom": -0.823, "band_gap_with_spin_orbit_eV": 0.0, "states_at_fermi_level_with_spin_orbit_per_eV_per_atom": 0.24, "dimensions_of_bonding": 3, "is_polar": false, "nearest_neighbours_Å": {"Hf–Ir": 2.81, "Hf–Rh": 2.81, "Rh–In": 2.81}, "neighbours": {"Hf": "4 Rh at 2.81 Å, 4 Ir at 2.81 Å and 4 In at 3.07 Å [cuboctahedron]", "Rh": "4 Hf at 2.81 Å, 4 In at 2.81 Å and 4 Ir at 3.07 Å [cuboctahedron]", "Ir": "4 Hf at 2.81 Å, 4 In at 2.81 Å and 4 Rh at 3.07 Å [cuboctahedron]", "In": "4 Rh at 2.81 Å, 4 Ir at 2.81 Å and 4 Hf at 3.07 Å [cuboctahedron]"}, "lowest_mixture_of_other_formulas": [{"formula": "Ir2HfIn", "space_group": "I4/mmm", "share_of_atoms": 0.5, "formation_energy_eV_per_atom": -0.76, "structure_is_from": "OQMD"}, {"formula": "Rh2HfIn", "space_group": "I4/mmm", "share_of_atoms": 0.5, "formation_energy_eV_per_atom": -0.871, "structure_is_from": "OQMD"}], "energy_above_that_mixture_meV_per_atom": -11}, "structure": {"cell": {"a": 4.34, "c": 7.114}, "sites": [["Hf", "2a", 0, 0, 0], ["Rh", "2c", 0, 0.5, 0.25], ["Ir", "2d", 0, 0.5, 0.75], ["In", "2b", 0, 0, 0.5]], "relaxed_in": "r²SCAN", "before_relaxation": {"source": "a calculated one from the Open Quantum Materials Database", "space_group": "I-4m2", "cell": {"a": 4.366, "c": 7.153}, "sites": [["Hf", "2a", 0, 0, 0], ["Rh", "2c", 0, 0.5, 0.25], ["Ir", "2d", 0, 0.5, 0.75], ["In", "2b", 0, 0, 0.5]]}}, "notes_on_the_results": {"notes": ["The relaxed crystal is itself among the listed phases, one from OQMD.", "No lower state came from starting with parallel spins."]}, "run_times": {"relaxation_and_ground_state": ["The learned potential PET-MAD, first guess at the structure, which DFT may not use (4 atoms): 13 s on 4 vCPUs (AMD EPYC).", "r²SCAN single point, 4 runs (4 atoms): from 7 s (8×8×8 k-mesh, light settings) to 10 s (8×8×8 k-mesh, spin-polarised, light settings) on 4 vCPUs (AMD EPYC), summing to 34 s.", "r²SCAN relaxation (4 atoms, 600 k-points, 4 steps): 15 s on 4 vCPUs (AMD EPYC).", "r²SCAN relaxation (4 atoms, 15×15×15 k-mesh, 4 steps): 14 s on 16 vCPUs (AMD EPYC).", "r²SCAN single point with band energies (4 atoms, 9×9×9 k-mesh, bands at 307 k-points): 19 s on 4 vCPUs (AMD EPYC).", "r²SCAN single point with density of states (4 atoms, 2,025 k-points): 25 s on 4 vCPUs (AMD EPYC).", "r²SCAN+SOC single point with density of states (4 atoms, 2,025 k-points): 41 s on 16 vCPUs (Intel Xeon).", "Together these used 22 vCPU-minutes."]}}